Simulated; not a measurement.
{"formula": "Ti4Te5S", "space_group": "C2/m", "property": "plasma frequency and Fermi velocity", "method": {"name": "r²SCAN", "program": "The DFT code and BoltzTraP2 26.3.1", "known_error": "In our tests on 28 metals, its plasma frequencies missed the measured ones by 13% in the median and were mostly too high, most of all in the magnets Fe and FeSn, at 1.7 and 2.6 times the measured."}, "notes": ["BoltzTraP2 interpolated the bands from 2018 irreducible k-points. The sums over the Fermi surface are at 300 K, without spin–orbit coupling. The plasma frequency is Drude's, unscreened. All electrons are taken to have one mean free path λ, which isn't calculated. Correlations that make electrons heavier are left out."], "structure": {"cell": {"a": 16.9, "b": 3.699, "c": 7.718, "beta": 102.48}, "sites": [["Ti", "4i", 0.142, 0, 0.5723], ["Ti", "4i", 0.4982, 0, 0.7089], ["Te", "2a", 0, 0, 0], ["Te", "4i", 0.3284, 0, 0.6709], ["Te", "4i", 0.3375, 0, 0.1611], ["S", "2c", 0, 0, 0.5]], "relaxed_in": "r²SCAN", "starting_structure": "a calculated one from the Alexandria database"}, "values": {"plasma_frequency_eV": 2.24, "rms_fermi_velocity_1e5_m_per_s": 3.46, "resistivity_times_mean_free_path_1e-16_ohm_m2": 36.3, "lowest_plasma_frequency_eV": 0.9, "highest_plasma_frequency_eV": 3.59, "resistivity_times_mean_free_path_along_best_axis_1e-16_ohm_m2": 14.8, "resistivity_times_mean_free_path_along_worst_axis_1e-16_ohm_m2": 169}, "ground_state": {"method": "r²SCAN", "program": "dft", "energy_above_hull_meV_per_atom": 78, "magnetic_order": "none"}, "notes_on_the_results": {"notes": ["The plasma frequency is 3.59 eV along b, 1.16 at 3° from the normal to the bc plane and 0.90 at 3° from c, with a root mean square of 2.24. On their own k-mesh, these sums have 0.38 states per eV and atom at the Fermi level.", "The resistivity times λ is 14.8 × 10⁻¹⁶ Ω m² along b, 108 at 12° from the normal to the bc plane and 169 at 12° from c, with a harmonic mean of 36.3."]}, "run_times": {"this_property": ["r²SCAN single point with band energies, 9 runs (10 atoms, 192 k-points): from 11 s (bands at 104 k-points) to 26 s (bands at 770 k-points) on 16 vCPUs, summing to 3.0 min.", "BoltzTraP2, band interpolation and Boltzmann transport, 4 runs (10 atoms, 8 bands): from 4 s (104 irreducible k-points) to 25 s (2,018 irreducible k-points) on 4 vCPUs (AMD EPYC), summing to 39 s.", "Together these used 50 vCPU-minutes."]}}